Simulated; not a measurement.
{"formula": "Li2Si3O7", "space_group": "Pbcm", "property": "Raman spectrum", "method": {"name": "harmonic modes at Γ, from force constants, Born charges and Raman tensors by perturbation theory in r²SCAN, with Placzek's formula for a powder's areas at 532 nm and 300 K, off resonance", "program": "The DFT code, with our own scripts for the modes, their symmetries and their areas", "known_error": "In our tests on 40 insulators, half of 110 measured Raman lines were met within 1.4%, and nine in ten within 7%; the line of largest area was the one that is measured strongest in 8 of 10 crystals (whose spectra we took from memory), and no efficiency was set against a measured one."}, "notes": ["Strongest means of largest area. Widths aren't calculated, and a narrow line may stand taller.", "Only a few kinds of bond are examined in naming a mode's motion, so it may also stretch others.", "The remaining notes are on the crystal's structure and ground state.", "The gap in r²SCAN is typically 20 to 30% too narrow, by our tests."], "caution": "Some of these results are doubtful; see the notes after them.", "structure": {"cell": {"a": 5.977, "b": 4.87, "c": 19.673}, "sites": [["Li", "8e", 0.1446, 0.0595, 0.0438], ["Si", "4d", 0.1514, 0.5824, 0.25], ["Si", "8e", 0.3536, 0.5546, 0.1039], ["O", "4d", 0.0758, 0.9011, 0.25], ["O", "8e", 0.1602, 0.0458, 0.5552], ["O", "8e", 0.2995, 0.5154, 0.1839], ["O", "8e", 0.4121, 0.6186, 0.5899]], "relaxed_in": "r²SCAN", "starting_structure": "a measured one from the Crystallography Open Database"}, "values": {"lines_allowed_by_symmetry": 72, "strongest_line_cm-1": 391, "strongest_line_percent_of_area": 19, "strongest_line_efficiency_1e-9_per_cm_per_sr": 13, "total_efficiency_1e-9_per_cm_per_sr": 66, "lines": [{"frequency_cm-1": 69, "symmetry": "Ag", "area_percent_of_strongest": 7, "kinetic_energy_and_motion": "O 54%, Si 44%"}, {"frequency_cm-1": 71, "symmetry": "B3g", "area_percent_of_strongest": 2, "kinetic_energy_and_motion": "O 72%, Si 28%"}, {"frequency_cm-1": 76, "symmetry": "B1g", "area_percent_of_strongest": "<1", "kinetic_energy_and_motion": "O 55%, Si 43%"}, {"frequency_cm-1": 78, "symmetry": "B2g", "area_percent_of_strongest": "<1", "kinetic_energy_and_motion": "O 69%, Si 23%"}, {"frequency_cm-1": 115, "symmetry": "B3g", "area_percent_of_strongest": 5, "kinetic_energy_and_motion": "O 53%, Si 43%"}, {"frequency_cm-1": 116, "symmetry": "B2g", "area_percent_of_strongest": "<1", "kinetic_energy_and_motion": "O 89%"}, {"frequency_cm-1": 133, "symmetry": "B1g", "area_percent_of_strongest": "<1", "kinetic_energy_and_motion": "O 78%"}, {"frequency_cm-1": 145, "symmetry": "Ag", "area_percent_of_strongest": 6, "kinetic_energy_and_motion": "O 66%, Si 32%"}, {"frequency_cm-1": 151, "symmetry": "Ag", "area_percent_of_strongest": 10, "kinetic_energy_and_motion": "O 79%, Si 19%"}, {"frequency_cm-1": 168, "symmetry": "B3g", "area_percent_of_strongest": 2, "kinetic_energy_and_motion": "O 75%, Si 24%"}, {"frequency_cm-1": 193, "symmetry": "B2g", "area_percent_of_strongest": 20, "kinetic_energy_and_motion": "O 70%, Si 27%"}, {"frequency_cm-1": 217, "symmetry": "B3g", "area_percent_of_strongest": "<1", "kinetic_energy_and_motion": "O 92%"}, {"frequency_cm-1": 234, "symmetry": "B1g", "area_percent_of_strongest": 4, "kinetic_energy_and_motion": "O 80%"}, {"frequency_cm-1": 250, "symmetry": "Ag", "area_percent_of_strongest": 7, "kinetic_energy_and_motion": "O 73%, Si 26%"}, {"frequency_cm-1": 261, "symmetry": "B1g", "area_percent_of_strongest": "<1", "kinetic_energy_and_motion": "O 63%, Si 30%"}, {"frequency_cm-1": 280, "symmetry": "B2g", "area_percent_of_strongest": "<1", "kinetic_energy_and_motion": "O 84%"}, {"frequency_cm-1": 286, "symmetry": "Ag", "area_percent_of_strongest": 6, "kinetic_energy_and_motion": "O 74%, Si 21%"}, {"frequency_cm-1": 291, "symmetry": "B3g", "area_percent_of_strongest": 1, "kinetic_energy_and_motion": "O 85%"}, {"frequency_cm-1": 308, "symmetry": "B1g", "area_percent_of_strongest": 7, "kinetic_energy_and_motion": "O 62%, Li 23%"}, {"frequency_cm-1": 316, "symmetry": "B2g", "area_percent_of_strongest": "<1", "kinetic_energy_and_motion": "O 65%, Li 25%"}, {"frequency_cm-1": 330, "symmetry": "B2g", "area_percent_of_strongest": "<1", "kinetic_energy_and_motion": "Li 37%, O 34%, Si 29%"}, {"frequency_cm-1": 357, "symmetry": "B2g", "area_percent_of_strongest": "<1", "kinetic_energy_and_motion": "O 66%, Li 18%, Si 17%"}, {"frequency_cm-1": 358, "symmetry": "Ag", "area_percent_of_strongest": 16, "kinetic_energy_and_motion": "O 78%, Si 20%"}, {"frequency_cm-1": 360, "symmetry": "B1g", "area_percent_of_strongest": "<1", "kinetic_energy_and_motion": "Li 48%, O 42%"}, {"frequency_cm-1": 368, "symmetry": "Ag", "area_percent_of_strongest": 36, "kinetic_energy_and_motion": "Li 57%, O 39%"}, {"frequency_cm-1": 371, "symmetry": "B3g", "area_percent_of_strongest": "<1", "kinetic_energy_and_motion": "O 78%, Li 18%"}, {"frequency_cm-1": 374, "symmetry": "B1g", "area_percent_of_strongest": "<1", "kinetic_energy_and_motion": "O 62%, Li 32%"}, {"frequency_cm-1": 375, "symmetry": "B3g", "area_percent_of_strongest": "<1", "kinetic_energy_and_motion": "Li 69%, O 20%"}, {"frequency_cm-1": 391, "symmetry": "Ag", "area_percent_of_strongest": 100, "kinetic_energy_and_motion": "O 56%, Li 36%"}, {"frequency_cm-1": 394, "symmetry": "B2g", "area_percent_of_strongest": "<1", "kinetic_energy_and_motion": "O 66%, Li 26%"}, {"frequency_cm-1": 412, "symmetry": "B3g", "area_percent_of_strongest": "<1", "kinetic_energy_and_motion": "O 79%"}, {"frequency_cm-1": 421, "symmetry": "B2g", "area_percent_of_strongest": 2, "kinetic_energy_and_motion": "O 59%, Li 38%"}, {"frequency_cm-1": 424, "symmetry": "B1g", "area_percent_of_strongest": 1, "kinetic_energy_and_motion": "O 50%, Li 48%"}, {"frequency_cm-1": 427, "symmetry": "B2g", "area_percent_of_strongest": "<1", "kinetic_energy_and_motion": "O 50%, Li 49%"}, {"frequency_cm-1": 432, "symmetry": "B1g", "area_percent_of_strongest": "<1", "kinetic_energy_and_motion": "O 63%, Li 31%"}, {"frequency_cm-1": 440, "symmetry": "Ag", "area_percent_of_strongest": "<1", "kinetic_energy_and_motion": "O 57%, Si 39%"}, {"frequency_cm-1": 455, "symmetry": "B1g", "area_percent_of_strongest": "<1", "kinetic_energy_and_motion": "O 60%, Si 33%"}, {"frequency_cm-1": 462, "symmetry": "Ag", "area_percent_of_strongest": 27, "kinetic_energy_and_motion": "Li 86%"}, {"frequency_cm-1": 464, "symmetry": "B3g", "area_percent_of_strongest": "<1", "kinetic_energy_and_motion": "Li 88%"}, {"frequency_cm-1": 491, "symmetry": "B3g", "area_percent_of_strongest": 1, "kinetic_energy_and_motion": "O 65%, Si 23%"}, {"frequency_cm-1": 493, "symmetry": "Ag", "area_percent_of_strongest": 23, "kinetic_energy_and_motion": "O 56%, Li 25%, Si 19%"}, {"frequency_cm-1": 494, "symmetry": "B1g", "area_percent_of_strongest": "<1", "kinetic_energy_and_motion": "Li 48%, O 37%"}, {"frequency_cm-1": 497, "symmetry": "B2g", "area_percent_of_strongest": 1, "kinetic_energy_and_motion": "Li 52%, O 38%"}, {"frequency_cm-1": 504, "symmetry": "B3g", "area_percent_of_strongest": "<1", "kinetic_energy_and_motion": "O 58%, Li 23%, Si 19%"}, {"frequency_cm-1": 515, "symmetry": "Ag", "area_percent_of_strongest": 92, "kinetic_energy_and_motion": "O 67%, Si 25%"}, {"frequency_cm-1": 554, "symmetry": "Ag", "area_percent_of_strongest": 4, "kinetic_energy_and_motion": "Li 67%, O 22%"}, {"frequency_cm-1": 555, "symmetry": "B3g", "area_percent_of_strongest": "<1", "kinetic_energy_and_motion": "Li 66%, O 23%"}, {"frequency_cm-1": 567, "symmetry": "B1g", "area_percent_of_strongest": "<1", "kinetic_energy_and_motion": "Li 40%, O 36%, Si 24%"}, {"frequency_cm-1": 567, "symmetry": "B2g", "area_percent_of_strongest": 2, "kinetic_energy_and_motion": "Li 38%, O 38%, Si 24%"}, {"frequency_cm-1": 592, "symmetry": "B3g", "area_percent_of_strongest": "<1", "kinetic_energy_and_motion": "O 63%, Si 36%"}, {"frequency_cm-1": 643, "symmetry": "Ag", "area_percent_of_strongest": 30, "kinetic_energy_and_motion": "O 54%, Si 45%"}, {"frequency_cm-1": 651, "symmetry": "B1g", "area_percent_of_strongest": "<1", "kinetic_energy_and_motion": "Si 57%, O 42%"}, {"frequency_cm-1": 709, "symmetry": "B2g", "area_percent_of_strongest": "<1", "kinetic_energy_and_motion": "Si 80%, O 20%"}, {"frequency_cm-1": 762, "symmetry": "B1g", "area_percent_of_strongest": 2, "kinetic_energy_and_motion": "Si 71%, O 28%; stretches Si–O"}, {"frequency_cm-1": 764, "symmetry": "B2g", "area_percent_of_strongest": "<1", "kinetic_energy_and_motion": "Si 70%, O 29%; stretches Si–O"}, {"frequency_cm-1": 791, "symmetry": "B1g", "area_percent_of_strongest": "<1", "kinetic_energy_and_motion": "Si 77%, O 23%; stretches Si–O"}, {"frequency_cm-1": 803, "symmetry": "B3g", "area_percent_of_strongest": "<1", "kinetic_energy_and_motion": "Si 82%, O 18%; stretches Si–O"}, {"frequency_cm-1": 804, "symmetry": "Ag", "area_percent_of_strongest": 5, "kinetic_energy_and_motion": "Si 78%, O 22%; stretches Si–O"}, {"frequency_cm-1": 928, "symmetry": "Ag", "area_percent_of_strongest": 7, "kinetic_energy_and_motion": "O 78%, Si 22%; stretches Si–O"}, {"frequency_cm-1": 928, "symmetry": "B3g", "area_percent_of_strongest": "<1", "kinetic_energy_and_motion": "O 78%, Si 22%; stretches Si–O"}, {"frequency_cm-1": 976, "symmetry": "B2g", "area_percent_of_strongest": "<1", "kinetic_energy_and_motion": "O 83%, Si 17%; stretches Si–O"}, {"frequency_cm-1": 977, "symmetry": "B1g", "area_percent_of_strongest": "<1", "kinetic_energy_and_motion": "O 88%; stretches Si–O"}, {"frequency_cm-1": 1027, "symmetry": "B1g", "area_percent_of_strongest": 3, "kinetic_energy_and_motion": "O 66%, Si 34%; stretches Si–O"}, {"frequency_cm-1": 1031, "symmetry": "B2g", "area_percent_of_strongest": 7, "kinetic_energy_and_motion": "O 64%, Si 36%; stretches Si–O"}, {"frequency_cm-1": 1057, "symmetry": "Ag", "area_percent_of_strongest": 2, "kinetic_energy_and_motion": "O 77%, Si 23%; stretches Si–O"}, {"frequency_cm-1": 1098, "symmetry": "Ag", "area_percent_of_strongest": 70, "kinetic_energy_and_motion": "O 64%, Si 35%; stretches Si–O"}, {"frequency_cm-1": 1100, "symmetry": "B3g", "area_percent_of_strongest": "<1", "kinetic_energy_and_motion": "O 63%, Si 37%; stretches Si–O"}, {"frequency_cm-1": 1107, "symmetry": "B1g", "area_percent_of_strongest": "<1", "kinetic_energy_and_motion": "O 76%, Si 23%; stretches Si–O"}, {"frequency_cm-1": 1117, "symmetry": "B2g", "area_percent_of_strongest": "<1", "kinetic_energy_and_motion": "O 77%, Si 23%; stretches Si–O"}, {"frequency_cm-1": 1153, "symmetry": "B1g", "area_percent_of_strongest": "<1", "kinetic_energy_and_motion": "O 87%; stretches Si–O"}, {"frequency_cm-1": 1232, "symmetry": "Ag", "area_percent_of_strongest": 9, "kinetic_energy_and_motion": "O 75%, Si 25%; stretches Si–O"}, {"frequency_cm-1": 1264, "symmetry": "B3g", "area_percent_of_strongest": 2, "kinetic_energy_and_motion": "O 69%, Si 31%; stretches Si–O"}], "optical_modes_by_where_symmetry_allows_them": {"Raman": "19Ag + 19B1g + 17B2g + 17B3g", "infrared": "16B1u + 18B2u + 18B3u", "neither Raman nor infrared": "17Au"}, "mean_electronic_permittivity": 2.36}, "ground_state": {"method": "r²SCAN", "program": "dft", "energy_above_hull_meV_per_atom": 1, "magnetic_order": "none"}, "notes_on_the_results": {"notes": ["The line at 515 cm⁻¹ is 92% as strong as the strongest, so a small error could make them change places.", "In the vibration at 391 cm⁻¹, with the largest move of an atom taken as 0.1 Å, the first-order changes of length include 0.00 to +0.03 Å for Si–O (1.58 to 1.66 Å long, and changing most at 1.62) and −0.08 to +0.07 Å for Li–O (1.91 to 2.03 Å long, and changing most at 1.95).", "For the three strongest lines, the sites with at least 15% of the kinetic energy are: Li (36%), O3 (30%) and O4 (15%) in the Ag line at 391 cm⁻¹; O4 (35%), Si2 (23%) and O2 (19%) in the Ag line at 515 cm⁻¹; O2 (58%) and Si2 (33%) in the Ag line at 1098 cm⁻¹. An element's sites are numbered in the structure's order.", "In its harmonic spectrum, by frozen waves, a mode at Γ or on the zone's boundary is too soft, beside the calculation's noise, to be sure of its frequency or that it's real."]}, "run_times": {"this_property": ["r²SCAN DFPT Γ-point phonons, permittivity and Born charges with their ground state (48 atoms, 16 k-points, further k-points of its own for the field's response): 66 s on 16 vCPUs (AMD EPYC).", "r²SCAN DFPT Raman tensors and χ⁽²⁾ with their ground state (48 atoms, 12 k-points, 40-point k-mesh for the density and further k-points of its own for the field's response): 97 s on 16 vCPUs (Intel Xeon).", "Together these used 43 vCPU-minutes."]}}